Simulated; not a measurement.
{"formula": "Fr2YbCl4", "space_group": "I4/mmm", "property": "spin–orbit splittings at the band edges", "method": {"name": "r²SCAN with spin–orbit coupling", "program": "dft", "known_error": "In our tests on 11 semiconductors with no atom heavier than tellurium, r²SCAN's split-off energies were typically 5% under the measured ones (in Carrier and Wei, arXiv:cond-mat/0403409), while its gaps are usually too narrow, and its spin splittings have had only one test against measurement (Sakano et al., arXiv:1205.3005)."}, "notes": ["The bands, and so the gap, were made self-consistent with spin–orbit coupling, with no atom moved.", "The remaining notes are on the crystal's structure and ground state.", "Nearly all the compounds of Fr from which the hull is built are copies of like elements' compounds, so a missing competing phase is likelier than usual.", "r²SCAN binds trivalent Yb too weakly, by about 0.6 eV for each Yb atom beyond its usual error, and divalent YbCl₂ by 0.4, in our tests against measurement.", "r²SCAN puts ytterbium's filled 4f states too high, so the real gap may be much wider than r²SCAN's.", "With spin–orbit coupling a gap in r²SCAN+rVV10 is usually too narrow, so it needn't be nearer the real one than the gap without."], "values": {"r²SCAN_gap_without_the_coupling_eV": 0.47, "r²SCAN_gap_with_the_coupling_eV": 0.0}, "structure": {"cell": {"a": 5.35, "c": 17.465}, "sites": [["Fr", "4e", 0, 0, 0.3559], ["Yb", "2a", 0, 0, 0], ["Cl", "4c", 0, 0.5, 0], ["Cl", "4e", 0, 0, 0.1557]], "relaxed_in": "r²SCAN+rVV10", "starting_structure": "a guess, made by putting other elements into another crystal's structure, with its cell estimated from like compounds, by learned potentials and a fit to DFT's volumes"}, "ground_state": {"method": "r²SCAN+rVV10", "program": "dft", "energy_above_hull_meV_per_atom": 7, "magnetic_order": "none"}, "notes_on_the_results": {"notes": ["With the coupling any gap is under 0.05 eV in this functional, so there are no band edges to tell of.", "The remaining notes are on the crystal's structure and ground state.", "Spin–orbit coupling takes the ground state's density of states at the Fermi level from 0.00 to 0.99 per eV per atom."]}, "run_times": {"this_property": ["r²SCAN single point, 2 runs (7 atoms): 22 s (36 k-points) and 30 s (147 k-points) on 4 vCPUs (Intel Xeon).", "r²SCAN single point with band energies, 2 runs (7 atoms, 100 k-points): 12 s (bands at 3 k-points) and 47 s (bands at 60 k-points) on 4 vCPUs (Intel Xeon).", "r²SCAN+SOC single point with band energies (7 atoms, 75 k-points, with a search for the band edges over many further k-points): 35 s on 16 vCPUs (AMD EPYC).", "Together these used 17 vCPU-minutes."]}}